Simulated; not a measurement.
{"formula": "HgRhTeO6", "space_group": "C2/c", "property": "a calculation that gave no result", "of": {"calculation": "magnetocrystalline anisotropy", "settings": {"functional": "r2SCAN", "self-consistent": false}}, "method": {"name": "magnetocrystalline anisotropy, for the crystal as relaxed in r²SCAN", "program": "dft"}, "notes": ["The remaining notes are on the crystal's structure and ground state.", "The magnetic orders were compared without spin–orbit coupling, which is strong on Rh, and can change which is lowest.", "r²SCAN can choose the wrong magnetic order, or give one to a crystal that really has none."], "caution": "The crystal's structure or ground state is in some doubt; see the notes after the results.", "structure": {"cell": {"a": 5.242, "b": 8.961, "c": 9.835, "beta": 90.13}, "sites": [["Hg", "4a", 0, 0, 0], ["Rh", "4e", 0, 0.3394, 0.25], ["Te", "4e", 0, 0.6769, 0.25], ["O", "8f", 0.1326, 0.4864, 0.6431], ["O", "8f", 0.1784, 0.1771, 0.6393], ["O", "8f", 0.1879, 0.1973, 0.1401]], "relaxed_in": "r²SCAN", "starting_structure": "a calculated one from the Alexandria database"}, "ground_state": {"method": "r²SCAN", "program": "dft", "energy_above_hull_meV_per_atom": 30, "magnetic_order": "ferromagnetic"}, "notes_on_the_results": {"notes": ["The anisotropy is not settled, since second variation couldn't be solved, and self-consistent runs alone aren't made for an order of so low a symmetry. The finest k-mesh has 75 points, with a smearing of 0.05 eV.", "The remaining notes are on the crystal's structure and ground state.", "The crystal's relaxation began in space group P-31c with 18 atoms in the primitive cell, and didn't keep that symmetry.", "Without a U, the gap in r²SCAN of a compound with moments on an open d shell can be several times too narrow."]}, "run_times": {"this_calculation": ["r²SCAN single point with force-theorem magnetic anisotropy, stopped by an error (18 atoms, 75 k-points, spin-polarised): 39 s on 16 vCPUs (Intel Xeon).", "r²SCAN single point (18 atoms, 75 k-points, spin-polarised): 25 s on 16 vCPUs (Intel Xeon).", "pymatgen, Ewald sums of magnetic dipoles: 1 s on 4 vCPUs (AMD EPYC).", "Together these used 17 vCPU-minutes."]}}